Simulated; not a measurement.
{"formula": "YCo3P2", "space_group": "Pmmn", "property": "magnetic ground state among collinear orders", "method": {"name": "r²SCAN", "program": "dft", "known_error": "On metals of V to Ni other than oxides and halides in our tests, it told rightly whether a magnet has a net moment or is an antiferromagnet in 82 of 96, made strong magnets' net moments 14% too large on average, and gave moments to 13 of 22 that have no magnetic order. Its competing phases and elements may have used one too. Put on one zero, their energies agreed within 0.13 meV per atom in nine of ten, but about one magnetic run in fifty ended in another state."}, "notes": ["The moments are spins alone, and a site's is that within a sphere whose radius is about 0.4 of its atom's shortest bond.", "A label such as Co1 counts that element's sites, in the structure's order.", "The polarisation is averaged over about 0.1 eV.", "Moments that are too large can reverse the polarisation's sign, as they do in iron.", "r²SCAN puts the magnetic metals Cr, Fe and Co too low in energy beside many of their compounds, so one that has been made can seem unstable, most of all where that element is among its competing phases.", "In our tests r²SCAN made most magnetic metals' net moments too large, a few by over half. A weak moment can be several times too large, and even a large one may not be real."], "caution": "Some of these results are doubtful; see the notes after them.", "values": {"magnetic_order": "ferrimagnetic", "kind_of_order_is_decided_in_this_method": true, "net_moment_μB_per_formula_unit": 1.14, "magnetisation_T": 0.17, "site_moments_μB": {"Co1": 0.29, "Co2": 1.51, "Co3": -0.25, "Co4": 0.84, "Co5": 0.21}, "spin_polarisation_at_fermi_level_percent": 26, "list_of_orders": [{"order": "parallel spins on Co2 and Co4 with Co3 opposed", "energy_meV_per_magnetic_atom": 0}, {"order": "spins opposed in none of the Co4–Co4 pairs at 2.49 Å, none of the Co4–Co5 pairs at 2.66 Å, all of the Co5–Co5 pairs at 2.68 Å, none of the Co2–Co4 pairs at 2.76 Å, all of the Co4–Co4 pairs at 6.07 Å and none of the Co2–Co2 pairs at 6.68 Å", "energy_meV_per_magnetic_atom": 4.1}, {"order": "spins opposed in none of the Co4–Co4 pairs at 2.49 Å, none of the Co2–Co4 pairs at 2.76 Å, none of the Co4–Co4 pairs at 6.07 Å and all of the Co2–Co2 pairs at 6.68 Å (0.8 to 1.5 μB on only 3/5 of the Co)", "energy_meV_per_magnetic_atom": 7.7}, {"order": "spins opposed in all of the Co4–Co4 pairs at 2.49 Å, half of the Co4–Co5 pairs at 2.66 Å, half of the Co5–Co5 pairs at 2.68 Å, half of the Co2–Co4 pairs at 2.76 Å, half of the Co4–Co4 pairs at 6.07 Å and half of the Co2–Co2 pairs at 6.68 Å", "energy_meV_per_magnetic_atom": 60}]}, "structure": {"origin_choice": 2, "cell": {"a": 3.689, "b": 10.424, "c": 12.118}, "sites": [["Y", "2a", 0.25, 0.25, 0.0211], ["Y", "4e", 0.25, 0.0672, 0.294], ["Co", "2a", 0.25, 0.25, 0.4868], ["Co", "2b", 0.25, 0.75, 0.3454], ["Co", "2b", 0.25, 0.75, 0.7968], ["Co", "4e", 0.25, 0.1305, 0.7895], ["Co", "4e", 0.25, 0.5467, 0.0694], ["Co", "4e", 0.25, 0.5834, 0.505], ["P", "2b", 0.25, 0.75, 0.1576], ["P", "2b", 0.25, 0.75, 0.618], ["P", "4e", 0.25, 0.0965, 0.6059], ["P", "4e", 0.25, 0.56, 0.8848]], "relaxed_in": "r²SCAN", "starting_structure": "a calculated one from the Materials Project"}, "ground_state": {"method": "r²SCAN", "program": "dft", "energy_above_hull_meV_per_atom": 8}, "notes_on_the_results": {"notes": ["By their coarse meshes of k-points, the list's energies can be several meV off.", "This is the lowest state found from 23 collinear starts. The list's distances and energies, per magnetic atom, are from rougher runs with fewer k-points, on the structure relaxed from parallel spins. With the two compared states relaxed and with the full k-points, the best other state whose large spins aren't parallel lies 4.6 meV per magnetic atom higher. The list leaves out further states, from +7.7 up. The atoms that count as magnetic here are 1/3 of the Co."]}}